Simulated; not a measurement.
{"formula": "C12H16NiS8", "space_group": "P1", "property": "Bader charges", "method": {"name": "r²SCAN+rVV10, with Bader's analysis of the density", "program": "our DFT code", "known_error": "In our tests on over 100 crystals, our DFT code's and VASP's mean charges of an element differed by 0.01 e in the median, and by about 0.3 e at most, in perchlorates, where our DFT code's match a calculation with all the electrons."}, "notes": ["Sites are numbered by element in the order of the structure's list, and are given only where an element's atoms differ by 0.05 e or more.", "A Bader charge is not an oxidation state: in a salt it's usually smaller, and in an alloy it also counts how the atoms share the space.", "Our own script averages the atoms' charges, and gives any maximum of the density on a bond between two like atoms of a non-metal or metalloid to those atoms."], "caution": "The crystal's structure or ground state is in some doubt; see the notes after the results.", "structure": {"cell": {"a": 6.851, "b": 7.604, "c": 9.095, "alpha": 71.08, "beta": 75.83, "gamma": 76.81}, "sites": [["Ni", "1a", 0.0018, 0.0001, 0.0004], ["C", "1a", 0.0709, 0.1765, 0.6413], ["C", "1a", 0.1709, 0.4519, 0.1654], ["C", "1a", 0.2159, 0.3892, 0.3325], ["C", "1a", 0.2626, 0.1571, 0.6765], ["C", "1a", 0.4196, 0.2602, 0.348], ["C", "1a", 0.4348, 0.5643, 0.7592], ["C", "1a", 0.5971, 0.3444, 0.2293], ["C", "1a", 0.6266, 0.6086, 0.6367], ["C", "1a", 0.7476, 0.8234, 0.3218], ["C", "1a", 0.7485, 0.718, 0.6848], ["C", "1a", 0.8123, 0.612, 0.844], ["C", "1a", 0.9283, 0.8337, 0.3607], ["H", "1a", 0.014, 0.5252, 0.1639], ["H", "1a", 0.1929, 0.3321, 0.1183], ["H", "1a", 0.2111, 0.512, 0.3717], ["H", "1a", 0.2705, 0.5514, 0.0881], ["H", "1a", 0.3488, 0.6902, 0.7923], ["H", "1a", 0.336, 0.5083, 0.7139], ["H", "1a", 0.4121, 0.124, 0.3349], ["H", "1a", 0.4775, 0.4565, 0.8642], ["H", "1a", 0.5842, 0.3498, 0.1108], ["H", "1a", 0.5985, 0.4862, 0.2334], ["H", "1a", 0.66, 0.8564, 0.6883], ["H", "1a", 0.7426, 0.2563, 0.2523], ["H", "1a", 0.6807, 0.6191, 0.9388], ["H", "1a", 0.722, 0.4784, 0.6182], ["H", "1a", 0.926, 0.6775, 0.8639], ["H", "1a", 0.8752, 0.4645, 0.8507], ["S", "1a", 0.0054, 0.2687, 0.4557], ["S", "1a", 0.1183, 0.9244, 0.212], ["S", "1a", 0.2918, 0.067, 0.8706], ["S", "1a", 0.4823, 0.2168, 0.5422], ["S", "1a", 0.5361, 0.7387, 0.4521], ["S", "1a", 0.7217, 0.9066, 0.127], ["S", "1a", 0.8758, 0.1002, 0.7918], ["S", "1a", 0.9882, 0.7589, 0.5479]], "relaxed_in": "r²SCAN+rVV10", "starting_structure": "a measured one from the Crystallography Open Database"}, "values": {"mean_charges_e": {"Ni": 0.56, "C": -0.15, "H": 0.04, "S": 0.07}, "charges_of_unlike_sites_e": {"C1": -0.36, "C2": -0.03, "C3": -0.05, "C4": -0.36, "C5": -0.05, "C6": -0.03, "C7": -0.03, "C8": -0.05, "C9": -0.36, "C10": -0.06, "C11": -0.03, "C12": -0.37, "S1": 0.17, "S2": -0.03, "S3": -0.05, "S4": 0.16, "S5": 0.16, "S6": -0.04, "S7": -0.04, "S8": 0.17}, "mean_basin_volumes_Å3": {"Ni": 14.8, "C": 9.2, "H": 6.4, "S": 24.9}}, "ground_state": {"method": "r²SCAN+rVV10", "program": "our DFT code", "energy_above_hull_meV_per_atom": 115, "magnetic_order": "none"}, "notes_on_the_results": {"notes": ["The remaining notes are on the crystal's structure and ground state.", "Its volume ends 6% smaller than in the measured structure from which it began. The calculation leaves out thermal and zero-point expansion.", "In r²SCAN+rVV10, a gap as narrow as this crystal's is often half the real one, or less."]}, "run_times": {"this_property": ["Our DFT code, r²SCAN+rVV10 single point with Bader charges (37 atoms, 100 k-points): 39 s on 16 vCPUs (AMD EPYC)."]}}